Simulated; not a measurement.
{"material": "amorphous Si₉₄Ca₆ oxynitride with 80% N", "nominal_atomic_percent": {"Ca": 2.51, "N": 46.47, "O": 11.62, "Si": 39.4}, "how_its_cells_were_made": "The learned potential PET-MAD-S 1.6 cooled 6 melts of about 100 atoms (starting temperature 3800 to 4200 K) at 84 to 93 K/ps, with its pressure corrected to DFT's, to 45% of their starting temperature, and then to 300 K in a few ps. VASP, in r²SCAN+rVV10 without spin, then relaxed each glass's atoms and volume at 0 K. Springs kept the hot anions from pairing. So fast a quench leaves more disorder than a real glass has, and the composition may really crystallise or unmix.", "cell": "Number 1 of 6. One cell's values scatter about the glass's.", "atoms_in_the_cell": {"Ca": 3, "N": 46, "O": 12, "Si": 39}, "structure": {"method": "A learned potential's quench, last relaxed in r²SCAN+rVV10 by our DFT code.", "cubic_cell_side_angstrom": 10.576, "positions_angstrom": {"Ca": [[6.89, 2.32, 0.58], [7.91, 5.0, 7.01], [1.69, 5.47, 2.85]], "N": [[5.34, 7.73, 5.21], [4.75, 7.22, 2.04], [4.62, 5.28, 4.52], [4.92, 6.33, 9.65], [2.65, 5.65, 0.53], [9.73, 9.58, 2.78], [0.51, 1.12, 1.13], [9.31, 9.36, 7.41], [7.43, 9.08, 9.68], [9.13, 7.28, 3.31], [6.82, 8.64, 7.38], [5.65, 5.27, 7.17], [6.03, 3.5, 9.29], [5.18, 1.99, 1.99], [1.74, 10.2, 7.5], [7.72, 9.34, 4.89], [0.02, 9.77, 5.32], [4.63, 2.09, 4.59], [2.73, 8.07, 9.89], [4.34, 2.07, 7.46], [4.55, 9.14, 8.77], [2.84, 2.92, 0.7], [10.35, 0.79, 9.05], [1.55, 2.39, 7.96], [7.06, 9.02, 2.04], [3.53, 6.9, 7.11], [1.12, 7.49, 1.76], [0.64, 3.98, 9.92], [10.1, 1.71, 3.58], [4.81, 9.88, 3.41], [0.85, 7.68, 7.09], [8.75, 4.42, 4.46], [2.7, 8.83, 5.24], [10.48, 4.17, 2.17], [8.63, 0.43, 0.91], [4.39, 10.45, 6.02], [6.73, 1.85, 6.83], [0.52, 4.97, 7.33], [9.14, 3.2, 7.87], [2.88, 3.9, 6.03], [2.54, 0.43, 10.07], [9.01, 6.87, 8.51], [4.97, 4.77, 1.63], [9.27, 1.15, 5.92], [9.3, 8.11, 0.6], [3.36, 4.26, 8.8]], "O": [[3.15, 3.62, 3.17], [0.7, 3.87, 4.68], [1.76, 6.19, 5.15], [7.8, 6.73, 5.54], [2.86, 0.82, 2.41], [6.9, 5.99, 3.17], [9.1, 2.76, 0.18], [6.14, 0.7, 9.09], [9.0, 5.34, 0.24], [4.58, 9.62, 0.78], [1.81, 1.05, 5.25], [0.49, 6.66, 9.72]], "Si": [[9.84, 1.24, 10.51], [2.2, 1.32, 0.99], [6.89, 8.11, 5.77], [6.13, 9.64, 8.69], [4.39, 9.13, 4.89], [5.8, 2.16, 8.34], [1.4, 0.81, 8.71], [8.97, 10.02, 5.86], [4.36, 6.1, 0.71], [5.07, 4.82, 8.72], [0.13, 6.5, 8.01], [0.18, 0.89, 4.97], [0.2, 3.45, 8.3], [3.89, 3.67, 4.64], [3.52, 9.6, 10.08], [4.8, 6.19, 6.05], [5.33, 5.83, 3.0], [0.38, 9.3, 6.96], [8.41, 2.08, 6.94], [5.12, 1.43, 6.07], [4.39, 1.0, 3.09], [2.36, 4.16, 10.21], [8.25, 8.43, 8.3], [1.75, 7.09, 0.28], [3.96, 7.5, 8.73], [9.98, 3.55, 3.65], [5.3, 8.89, 2.05], [1.4, 4.72, 5.85], [9.92, 0.61, 2.25], [10.02, 4.06, 0.6], [10.19, 8.03, 2.13], [2.64, 10.4, 6.05], [3.04, 3.13, 7.57], [8.25, 8.83, 3.33], [8.28, 5.96, 4.04], [8.08, 9.37, 0.66], [9.39, 6.76, 10.22], [2.25, 7.45, 6.13], [4.12, 3.28, 1.81]]}}, "density": {"method": "The volume that VASP's r²SCAN+rVV10 gave after the learned potential's quench.", "known_error": "It was 4% from the measured density (root mean square) in 45 oxide glasses and dense films.", "g_per_cm3": 2.88}, "thermal_conductivity": {"method": "Calculated by the harmonic theory of Allen and Feldman, in r²SCAN+rVV10 without spin, by our plane-wave PAW DFT code. That relaxed the cell's atoms again at its volume, to 0.003 eV/Å, and found its force constants by perturbation theory, at 500 eV and Γ. They were interpolated to 4×4×4 wavevectors, with the long-ranged forces of the Born charges. A mode's diffusivity sums its couplings to the others by the heat flux, and we gave that sum's delta function a Gaussian's standard deviation of 1.8 meV, which is four spacings of the lower half of the modes. The modes have Bose–Einstein statistics, and the structure is frozen at every temperature. Anharmonicity, the long free paths of sound waves, any electrons' heat and a film's interfaces are left out.", "known_error": "It usually reads low, and it failed its check on films. For about 55 bulk oxide glasses at room temperature, it gave a median 0.8 of the measured value, and 0.65 to 1.1 for eight in ten. About a quarter of those were measured as diffusivities, which we multiplied by our own heat capacities. For 19 oxide and nitride films the median was 0.8 too, but that range was 0.5 to 1.6, and it predicted the changes between one laboratory's films no better than assuming none. In–Zn and In–Ga–Zn oxides read 0.45 to 0.75, and no oxide of Hf or Zr could be checked. Other temperatures are nearly unchecked, and the cold values can be much lower still, as Si₃N₄'s was at 100 K.", "cautions": ["Some of these results are doubtful; see the notes after them."], "at_300_k_w_per_m_k": 1.23, "along_x_y_and_z_at_300_k_w_per_m_k": [1.1, 1.3, 1.3], "by_temperature_w_per_m_k": {"100 K": 0.464, "150 K": 0.74, "200 K": 0.953, "250 K": 1.11, "300 K": 1.23, "400 K": 1.4, "500 K": 1.5, "600 K": 1.57}, "notes_on_the_results": {"cautions": ["In this cell, halving or doubling the Gaussian changes the value at 100 K by 13%."]}}, "dielectric_response": {"method": "Perturbation theory in r²SCAN+rVV10 by our DFT code, on a shifted 2×2×2 mesh, with the ions' part from the harmonic modes at Γ. One soft mode can dominate that part in a cell.", "known_error": "These weren't themselves checked against measurements. In 356 oxide cells both constants were a median 2% above those of a method in VASP, whose static constant erred by about 25% against measured oxides. That one was 1.6 to 1.8 times too high for five of nine films with much La or Zr, and only 0.4 to 0.6 of the four highest measured constants, those of Nb₂O₅, SrTa₂O₆, LaLuO₃ and a bismuth borate.", "electronic_dielectric_constant": 3.64, "static_dielectric_constant": 7.56, "mean_born_charges_e": {"Ca": 2.44, "N": -2.34, "O": -2.03, "Si": 3.2}}, "run_times": ["r²SCAN+rVV10 relaxation, perturbation theory with a field and Allen–Feldman sums in our DFT code (100 atoms): 315 s on 16 vCPUs (AMD EPYC)."]}